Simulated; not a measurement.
{"material": "amorphous SiO₂/largely crystalline HfO₂ with an oxide layer of 50% Ta and 50% Tl", "family": "dipole layers between amorphous silica and largely crystalline hafnia", "design": {"dopant": "Tl", "codopant": "Ta", "share": 50}, "added_cations_1e14_per_cm2": {"Ta": 3.63, "Tl": 3.63}, "method": "Learned potentials made this structure. NEP89 quenched the two films, and PET-MAD relaxed them, and then, with every mass set to 25 u, melted the middle of the stack at 5000 K, held it at 3200 K for 4.5 ps, cooled it to 1400 K in 9 ps and then to 100 K, and relaxed it. r²SCAN at 500 eV (PAW, Γ point, dipole correction) then relaxed it for up to 12 steps, towards 0.12 eV/Å. Atoms tagged 0 stayed where the potentials put them, and those tagged 2 moved as one body. The undoped stacks' and crystalline oxides' values were calculated beforehand in the DFT code, with the same PAW files. A threshold shift is the vacuum step of a blank, which is the same stack with a layer of HfO₂, less this stack's.", "check_against_measurements": "This method missed its check: for six elements, differences between mean shifts were 0.32 V off, where 0.25 was allowed and predicting no change gives 0.44. That supports a large change's direction, and not its size. The other quantities are unchecked. No measured shift was compared for Tl.", "limits": "There is no silicon channel, gate metal or fixed charge, and the layer was put at the interface by hand. The potentials have no explicit long-range electrostatics. PET-MAD's energies favour large dipoles more than r²SCAN's do, so it probably exaggerates differences between layers. The slab's free faces can set its gap. The melt's height is fixed by an assumed volume for each oxide, which the added thickness mostly repeats.", "note": "This is one small glass. Its step scatters from glass to glass by 0.6 to 1.2 V, depending on the layer, so only the mean of many is a prediction. A state's shares are as the DFT code divides it among the atoms, and another division would give other shares.", "zero_of_the_shifts": "The blank only adds HfO₂ to HfO₂, which should shift nothing, yet its vacuum step lies 0.26 ± 0.05 V from that of the stack with no layer, for an unknown cause. So the zero of these shifts is unsure by about that much, and those from the blank were mostly more negative than the measured ones.", "threshold_shift_of_all_cells_V": {"mean": -0.627, "standard_error": 0.073, "cells": 128, "mean_from_the_stack_with_no_layer": -0.362}, "r2SCAN": {"vacuum_step_hafnia_less_silica_eV": -1.146, "slab_gap_eV": 3.61, "highest_filled_state_shares": {"O": 0.65, "Si": 0.03, "Hf": 0.01, "Ta": 0.0, "Tl": 0.31}, "lowest_empty_state_shares": {"O": 0.36, "Si": 0.0, "Hf": 0.07, "Ta": 0.55, "Tl": 0.0}, "threshold_shift_V": -0.277, "largest_force_left_eV_per_angstrom": 0.05, "dopants": {"Ta": {"effective_coordination_number": 6.01, "oxygen_bond_angstrom": 2.002, "share_of_its_oxygens_on_Si": 0.1, "share_of_its_oxygens_on_Hf": 0.86}, "Tl": {"effective_coordination_number": 3.77, "oxygen_bond_angstrom": 2.667, "share_of_its_oxygens_on_Si": 0.5, "share_of_its_oxygens_on_Hf": 0.56}}, "Si_O_Si_bridges": 45, "oxygens_on_one_Si": 6, "O_O_bonds": 0}, "structure_from_the_learned_potentials": {"cell_angstrom": [10.5, 10.5, 29.0], "elements": "O O Si O O O O O O Si Si O Si Si Si O O O Si O O O Si O O O Si Si O O Si O O O Si O Si O O Si O O O O O Si O Si O Si Si O O Si Si Si O O O O O Si O O O O Si Si O O O O Hf Hf O Hf O O Hf O Hf O O Hf Hf O Hf O Hf O O O O O O Hf O O O O O Hf O Hf O O Hf Hf O O Hf O O O O O O O O O Hf O O O O Hf O O Hf Hf Hf O O Hf O Hf Hf O O O O O Hf O Ta O Ta Tl O O O O O Tl O O Tl O O Ta O Tl Ta O", "tags": "10000100011111010100010000011110100100011101110110011100100100010010101011121212111122212122221111112211112121212221212212112212111122222222112211111111111111111111", "positions_angstrom": [[5.414, 4.55, 10.141], [2.27, 1.735, 8.359], [4.449, 5.534, 6.162], [8.019, 7.15, 5.169], [8.524, 3.012, 6.394], [9.246, 6.805, 9.489], [5.318, 6.712, 5.421], [0.569, 9.319, 8.609], [6.514, 10.289, 7.66], [3.004, 0.791, 9.541], [2.423, 6.972, 11.231], [5.742, 8.557, 9.629], [1.251, 2.015, 11.552], [0.808, 1.915, 14.541], [6.81, 8.898, 8.477], [10.229, 4.828, 16.082], [5.598, 1.404, 5.796], [8.288, 9.188, 9.142], [6.651, 0.181, 6.061], [6.735, 7.722, 7.367], [9.37, 0.597, 7.813], [4.056, 1.14, 13.003], [8.494, 4.187, 7.506], [1.124, 5.967, 8.285], [9.398, 8.479, 6.86], [2.342, 7.92, 7.138], [1.857, 1.486, 6.772], [9.768, 3.548, 10.142], [4.458, 1.147, 10.274], [3.014, 5.614, 10.513], [7.48, 3.179, 12.368], [7.057, 4.287, 8.207], [4.338, 4.698, 12.528], [2.818, 5.676, 6.068], [5.484, 4.293, 8.551], [2.209, 3.307, 11.814], [4.62, 2.615, 6.294], [8.17, 0.663, 5.625], [8.886, 5.684, 7.09], [5.107, 8.375, 11.096], [2.14, 6.122, 12.65], [7.1, 2.164, 16.317], [1.88, 10.378, 6.54], [3.487, 8.201, 11.231], [0.214, 2.256, 10.406], [0.208, 6.242, 9.616], [4.791, 5.529, 7.757], [2.833, 4.782, 11.935], [5.515, 9.776, 11.866], [1.972, 9.331, 7.773], [1.638, 6.504, 6.818], [8.472, 3.255, 11.087], [10.07, 2.009, 15.574], [5.549, 5.271, 11.587], [9.27, 1.555, 6.49], [6.573, 7.714, 5.747], [1.04, 7.369, 10.539], [0.367, 1.914, 6.213], [4.869, 4.063, 5.562], [6.4, 1.918, 12.047], [4.868, 2.918, 7.896], [9.285, 6.987, 6.208], [3.149, 9.836, 8.765], [6.833, 4.681, 12.348], [9.59, 3.572, 8.534], [6.321, 9.27, 5.275], [5.123, 0.905, 11.772], [9.541, 9.507, 8.116], [2.08, 0.778, 10.907], [3.066, 2.214, 5.974], [0.124, 4.872, 10.536], [0.346, 6.641, 5.816], [5.206, 3.855, 19.764], [10.374, 1.504, 18.545], [1.682, 0.544, 14.723], [3.28, 0.479, 22.294], [8.675, 5.61, 18.389], [8.529, 9.571, 21.815], [5.174, 9.288, 19.573], [6.778, 7.166, 23.828], [8.512, 3.581, 15.908], [5.024, 2.092, 18.485], [10.358, 5.48, 20.252], [7.047, 1.455, 18.146], [10.279, 5.727, 22.305], [3.275, 4.353, 23.778], [8.533, 3.062, 23.401], [3.988, 10.088, 17.935], [5.031, 8.314, 23.399], [6.785, 0.142, 20.17], [1.531, 6.843, 22.012], [5.028, 1.597, 22.008], [5.03, 6.845, 22.01], [3.277, 9.603, 23.762], [4.893, 7.594, 17.88], [8.457, 9.328, 19.599], [10.303, 8.282, 19.986], [8.787, 0.313, 18.194], [6.704, 7.824, 16.037], [10.353, 0.3, 20.182], [10.278, 7.165, 23.828], [3.28, 5.726, 22.305], [3.244, 0.284, 20.137], [7.094, 6.781, 17.677], [1.469, 0.249, 18.172], [8.896, 2.923, 17.984], [6.779, 5.729, 22.302], [5.292, 9.124, 16.394], [10.283, 1.912, 23.821], [3.029, 5.526, 20.158], [8.53, 8.317, 23.4], [1.598, 7.792, 18.159], [8.534, 4.321, 21.822], [1.534, 1.597, 22.003], [1.525, 9.568, 21.814], [3.399, 8.118, 19.821], [6.782, 9.609, 23.771], [6.74, 5.265, 20.158], [5.035, 9.57, 21.816], [10.284, 4.355, 23.779], [1.55, 4.366, 16.398], [3.28, 1.909, 23.828], [6.992, 2.834, 19.703], [1.376, 5.274, 18.347], [5.025, 4.319, 21.822], [5.029, 3.062, 23.403], [4.65, 5.055, 18.278], [6.78, 4.356, 23.773], [10.309, 6.809, 18.658], [1.662, 9.313, 19.686], [8.538, 4.172, 19.725], [8.798, 8.008, 17.926], [8.528, 6.846, 22.01], [10.281, 0.478, 22.295], [6.779, 1.915, 23.824], [1.53, 8.312, 23.399], [6.779, 0.48, 22.296], [3.282, 7.163, 23.831], [10.279, 9.607, 23.77], [8.531, 1.596, 22.008], [1.588, 2.818, 17.928], [10.46, 2.988, 19.996], [1.532, 3.061, 23.401], [1.53, 4.317, 21.82], [3.316, 6.542, 18.394], [6.817, 8.054, 19.577], [3.249, 1.34, 18.314], [8.764, 7.878, 11.465], [7.225, 5.07, 16.422], [0.437, 1.786, 12.94], [3.49, 9.239, 15.266], [8.098, 3.066, 13.861], [5.519, 0.2, 15.148], [8.043, 0.346, 14.556], [3.151, 2.939, 19.849], [3.487, 1.639, 16.379], [1.13, 8.504, 15.509], [6.37, 10.027, 17.818], [1.788, 3.201, 14.786], [1.575, 4.04, 19.806], [2.835, 5.975, 16.546], [5.076, 4.236, 15.597], [3.664, 0.567, 14.812], [5.687, 6.918, 11.613]]}, "structure_after_r2SCAN": {"cell_angstrom": [10.5, 10.5, 29.0], "elements": "O O Si O O O O O O Si Si O Si Si Si O O O Si O O O Si O O O Si Si O O Si O O O Si O Si O O Si O O O O O Si O Si O Si Si O O Si Si Si O O O O O Si O O O O Si Si O O O O Hf Hf O Hf O O Hf O Hf O O Hf Hf O Hf O Hf O O O O O O Hf O O O O O Hf O Hf O O Hf Hf O O Hf O O O O O O O O O Hf O O O O Hf O O Hf Hf Hf O O Hf O Hf Hf O O O O O Hf O Ta O Ta Tl O O O O O Tl O O Tl O O Ta O Tl Ta O", "tags": "10000100011111010100010000011110100100011101110110011100100100010010101011121212111122212122221111112211112121212221212212112212111122222222112211111111111111111111", "positions_angstrom": [[5.431, 4.463, 10.148], [2.27, 1.735, 8.359], [4.449, 5.534, 6.162], [8.019, 7.15, 5.169], [8.524, 3.012, 6.394], [9.262, 6.792, 9.484], [5.318, 6.712, 5.421], [0.569, 9.319, 8.609], [6.514, 10.289, 7.66], [3.062, 0.789, 9.5], [2.456, 6.88, 11.199], [5.734, 8.419, 9.564], [1.277, 1.902, 11.525], [1.062, 1.211, 14.358], [6.81, 8.898, 8.477], [10.581, 4.203, 15.811], [5.598, 1.404, 5.796], [8.286, 9.182, 9.139], [6.651, 0.181, 6.061], [6.735, 7.722, 7.367], [9.37, 0.597, 7.813], [4.188, 0.902, 12.869], [8.494, 4.187, 7.506], [1.124, 5.967, 8.285], [9.398, 8.479, 6.86], [2.342, 7.92, 7.138], [1.857, 1.486, 6.772], [9.814, 3.514, 10.121], [4.55, 1.064, 10.18], [3.003, 5.502, 10.475], [7.566, 2.981, 12.267], [7.057, 4.287, 8.207], [4.339, 4.588, 12.504], [2.818, 5.676, 6.068], [5.484, 4.293, 8.551], [2.158, 3.243, 11.852], [4.62, 2.615, 6.294], [8.17, 0.663, 5.625], [8.886, 5.684, 7.09], [5.178, 8.213, 11.056], [2.169, 6.033, 12.622], [7.42, 1.502, 15.958], [1.88, 10.378, 6.54], [3.56, 8.065, 11.229], [0.223, 2.232, 10.381], [0.218, 6.229, 9.618], [4.791, 5.529, 7.757], [2.841, 4.672, 11.904], [5.651, 9.619, 11.753], [1.972, 9.331, 7.773], [1.638, 6.504, 6.818], [8.466, 3.233, 10.949], [10.412, 1.291, 15.496], [5.605, 5.117, 11.62], [9.27, 1.555, 6.49], [6.573, 7.714, 5.747], [1.077, 7.332, 10.544], [0.367, 1.914, 6.213], [4.869, 4.063, 5.562], [6.52, 1.728, 11.913], [4.868, 2.918, 7.896], [9.285, 6.987, 6.208], [3.149, 9.836, 8.765], [6.828, 4.442, 12.411], [9.59, 3.572, 8.534], [6.321, 9.27, 5.275], [5.24, 0.741, 11.644], [9.541, 9.507, 8.116], [2.16, 0.738, 10.846], [3.066, 2.214, 5.974], [0.142, 4.853, 10.533], [0.346, 6.641, 5.816], [5.501, 3.073, 19.352], [10.688, 0.745, 18.07], [1.871, -0.201, 14.315], [3.639, -0.383, 21.883], [8.969, 4.903, 18.042], [8.888, 8.708, 21.404], [5.544, 8.482, 19.143], [7.137, 6.303, 23.418], [8.829, 2.993, 15.659], [5.338, 1.318, 18.074], [10.717, 4.625, 19.824], [7.346, 0.69, 17.758], [10.638, 4.864, 21.894], [3.634, 3.49, 23.368], [8.892, 2.2, 22.991], [4.294, 9.279, 17.549], [5.39, 7.451, 22.988], [7.144, -0.679, 19.751], [1.89, 5.98, 21.602], [5.387, 0.735, 21.598], [5.389, 5.982, 21.6], [3.636, 8.741, 23.351], [5.282, 6.804, 17.451], [8.864, 8.565, 19.185], [10.656, 7.428, 19.604], [9.091, -0.427, 17.783], [7.055, 7.187, 15.574], [10.677, -0.558, 19.727], [10.637, 6.302, 23.417], [3.639, 4.864, 21.894], [3.598, -0.564, 19.745], [7.471, 6.153, 17.221], [1.801, -0.503, 17.793], [9.199, 2.219, 17.644], [7.138, 4.867, 21.891], [5.56, 8.388, 15.949], [10.642, 1.05, 23.411], [3.46, 4.664, 19.763], [8.889, 7.454, 22.989], [1.954, 7.027, 17.767], [8.894, 3.459, 21.411], [1.893, 0.734, 21.592], [1.884, 8.706, 21.404], [3.769, 7.283, 19.402], [7.141, 8.746, 23.36], [7.043, 4.459, 19.763], [5.394, 8.707, 21.405], [10.643, 3.492, 23.369], [1.907, 3.685, 16.072], [3.639, 1.047, 23.418], [7.296, 2.045, 19.324], [1.792, 4.539, 18.004], [5.384, 3.456, 21.412], [5.388, 2.2, 22.993], [4.942, 4.233, 17.819], [7.139, 3.493, 23.362], [10.66, 6.009, 18.24], [1.988, 8.509, 19.264], [8.834, 3.41, 19.331], [9.218, 7.296, 17.48], [8.887, 5.983, 21.6], [10.64, -0.385, 21.884], [7.138, 1.053, 23.414], [1.889, 7.45, 22.989], [7.138, -0.383, 21.886], [3.641, 6.3, 23.42], [10.638, 8.744, 23.359], [8.89, 0.734, 21.598], [1.946, 2.096, 17.578], [10.812, 2.132, 19.592], [1.891, 2.199, 22.99], [1.889, 3.455, 21.409], [3.684, 5.765, 18.019], [7.209, 7.279, 19.113], [3.571, 0.541, 17.993], [8.75, 7.758, 11.517], [7.51, 4.416, 16.063], [0.488, 1.409, 12.835], [3.76, 8.501, 14.83], [8.357, 2.723, 13.641], [5.742, -0.486, 14.741], [8.202, -0.154, 14.186], [3.478, 2.077, 19.51], [3.724, 0.852, 16.063], [1.488, 7.528, 15.049], [6.657, 9.29, 17.378], [2.13, 2.428, 14.57], [1.902, 3.209, 19.408], [3.165, 5.279, 16.125], [5.386, 3.425, 15.24], [3.856, -0.123, 14.482], [5.771, 6.766, 11.599]]}, "run_times": ["melt and quench of 2 cells with the learned potential PET-MAD, 64 runs (164 atoms): 2,117 to 5,622 s each on 4 vCPUs (AMD EPYC, Intel Xeon).", "r²SCAN relaxation, 128 runs (164 atoms): 115 to 777 s each on 16 vCPUs (AMD EPYC, Intel Xeon).", "HSE06 single point, 4 runs (164 atoms): 643 to 810 s each on 16 vCPUs (AMD EPYC)."]}